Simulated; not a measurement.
{"formula": "NaAlSiO4", "space_group": "Pca2_1", "property": "point defect", "of": {"defect": "V on Al's site", "site": ["Al", "4a", 0.2203, 0.5472, -0.003]}, "method": {"name": "DD-RSH-CAM supercell at one k-point, with the atoms held where r²SCAN left them after a search in PBEsol, and corrected for its size", "program": "VASP 6.6.1, with our DFT code for the band gap and the permittivities, and pydefect 0.10.1 for the correction", "known_error": "Only four levels of V to Ni in semiconductors were checked, which were 0.5 eV from measured ones on average and up to 1.2."}, "notes": ["VASP then ran DD-RSH-CAM on four of the defect's structures and on the perfect cell, with the atoms held. Those are the states that were stable in r²SCAN or might become so, with any other spin that lay lowest in PBEsol but that neither of the two could hold, and the hybrid hasn't tested any other charge. The valence-band top is the perfect cell's highest level, moved by r²SCAN's step from its k-point to the true top, and the gap of 9.7 eV is DD-RSH-CAM's by our DFT code. DD-RSH-CAM's share of exact exchange falls from 100% at short range to 43% at long range, which is the inverse of the crystal's electronic permittivity, and is half way between at 0.4 Å.", "Where V has a partly filled d or f shell, its levels are less sure, since its structures and spins come from semilocal functionals, and a hybrid too can misplace such a shell.", "Only the nearest neighbours are listed, so longer bonds may be left out.", "In our tests on nine oxides of Zn, Cd or main-group metals, DD-RSH-CAM's gap was always wider than the measured one, by 0.7 eV on average. So this gap may be too wide, and levels may lie nearer one edge or both than is given.", "The remaining notes are on the crystal's structure and ground state.", "The gap in r²SCAN is typically 20 to 30% too narrow, by our tests."], "caution": "Some of these results are doubtful; see the notes after them.", "values": {"host_band_gap_eV": 9.68, "stable_charges": [2, 1, 0, -1], "transition_levels": [{"charges": "+2/+1", "above_valence_band_eV": 1.89, "below_conduction_band_eV": 7.78}, {"charges": "+1/0", "above_valence_band_eV": 3.84, "below_conduction_band_eV": 5.83}, {"charges": "0/-1", "above_valence_band_eV": 7.75, "below_conduction_band_eV": 1.92}]}, "structure": {"cell": {"a": 10.259, "b": 5.16, "c": 13.999}, "sites": [["Na", "4a", 0.0243, 0.0487, 0], ["Na", "4a", 0.2123, 0.5582, 0.2476], ["Al", "4a", 0.0274, 0.9404, 0.7491], ["Al", "4a", 0.2203, 0.5472, -0.003], ["Si", "4a", 0.0312, 0.4412, 0.6224], ["Si", "4a", 0.2225, 0.0468, 0.3741], ["O", "4a", 0.0024, 0.856, 0.1515], ["O", "4a", -0.0075, 0.6241, 0.7124], ["O", "4a", 0.0575, 0.4882, 0.0296], ["O", "4a", 0.0708, 0.9875, 0.3482], ["O", "4a", 0.1837, 0.483, 0.5975], ["O", "4a", 0.1908, 0.9628, 0.7825], ["O", "4a", 0.2632, 0.8754, 0.4667], ["O", "4a", 0.2444, 0.3517, 0.3979]], "relaxed_in": "r²SCAN", "starting_structure": "a measured one from the Crystallography Open Database"}, "ground_state": {"method": "r²SCAN", "program": "our DFT code", "energy_above_hull_meV_per_atom": 0, "magnetic_order": "none"}, "notes_on_the_results": {"notes": ["Charges from +2 to −2 were calculated, in a supercell of 112 atoms whose images lie 10.3 Å apart. There, at one mean-value k-point, away from Γ, VASP relaxed 26 defect structures with PBEsol, and then, with r²SCAN, the best at each charge that the defect held. A relaxation stops, often at its first step in the second functional, once it is predicted to gain under 4 meV more in the first or 8 meV in the second, and that gain is counted. One that runs out of steps may have up to 50 meV left. The size correction (after Kumagai and Oba) uses a static permittivity of 4.6 to 5.6 by axis. Of two sites it is on the one that is lowest at a charge of +2, by 0.02 eV in PBEsol. Its other charges were started only there, and on another site its levels may differ.", "As the Fermi level rises through the gap, the defect's charge goes from +2 to +1, then 0, then −1. (+2/+1) lies 1.89 eV above the valence-band top and 7.78 eV below the conduction-band bottom. (+1/0) lies 3.84 eV above the valence-band top and 5.83 eV below the conduction-band bottom. (0/−1) lies 7.75 eV above the valence-band top and 1.92 eV below the conduction-band bottom.", "Counting from the valence-band top, the study from r²SCAN's energies, in HSE06's gap of 6.5 eV, has (+2/+1) at 1.63 eV; (+1/0) at 3.22 eV; (0/−1) at 6.18 eV. That puts (+2/+1) 4.90 eV, (+1/0) 3.30 eV and (0/−1) 0.34 eV below HSE06's conduction-band bottom.", "At a charge of +2, it has 4 O at 1.72 Å, where Al had 4 O at 1.75 Å. At a charge of +1, with one unpaired electron and 95% of the atoms' spin on one V, it has 4 O at 1.80 Å, where Al had 4 O at 1.75 Å. At a charge of 0, with two unpaired electrons and 98% of the atoms' spin on one V, it has 4 O at 1.89 Å, where Al had 4 O at 1.75 Å. At a charge of −1, with three unpaired electrons and 98% of the atoms' spin on one V, it has 4 O at 1.98 to 2.05 Å, where Al had 4 O at 1.75 Å.", "At a charge of +2, DD-RSH-CAM leaves a force of 1.9 eV/Å, net of any in the perfect cell, on an atom, so that state might gain up to some tenths of an eV by relaxing."]}, "run_times": {"this_property": ["Our DFT code, r²SCAN DFPT permittivity and Born charges with their ground state (56 atoms, 16 k-points, further k-points of its own for the field's response): 72 s on 16 vCPUs (Intel Xeon).", "Our DFT code, RPA@r²SCAN dielectric matrix at one q-point with its ground state (56 atoms, 2 k-points, 3,091 empty bands, 100 eV screening cutoff): 10 min on 16 vCPUs (Intel Xeon).", "Our DFT code, DD-RSH-CAM single point (56 atoms, 8 k-points): 3.1 min on 32 vCPUs (Intel Xeon).", "Our DFT code, r²SCAN single point (56 atoms, 16 k-points): 35 s on 4 vCPUs (AMD EPYC).", "Our DFT code, HSE06 single point (56 atoms, 8 k-points): 2.1 min on 32 vCPUs (AMD EPYC).", "Our DFT code, r²SCAN single point with band energies (56 atoms, 32 k-points, bands at 4 k-points): 24 s on 16 vCPUs (AMD EPYC).", "Our DFT code, r²SCAN DFPT Γ-point phonons, permittivity and Born charges with their ground state (56 atoms, 16 k-points, further k-points of its own for the field's response): 3.6 min on 16 vCPUs (AMD EPYC).", "pydefect, finite-size charge corrections, 28 runs: 2 to 8 s each on 4 vCPUs, summing to 75 s.", "Its runs, timed or not, include those on the perfect crystal, and the semilocal search for the defect's structures."]}}